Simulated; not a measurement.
{"formula": "ZnPtCl6", "space_group": "C2", "property": "one free layer's structure and bands, and the energy to peel it off the crystal", "method": {"name": "r²SCAN+rVV10, with HSE06 for the gap that is marked so", "program": "dft", "known_error": "In our tests its exfoliation energies lay within the wide scatter of measurements for three crystals and 35% under the one measurement for a fourth, the gaps of 11 monolayers were on average a fifth narrower than tunnelling spectra give on a substrate (which itself narrows them), and the ionisation energies of three dichalcogenides were within 0.15 eV of the usual values on a substrate, so that with the narrow gaps their affinities came out 0.4 to 0.6 eV too large, while wide-gap BN's ionisation energy was 1.5 eV too small. Those tests were all without HSE06."}, "notes": ["The layer's other figures leave out spin–orbit coupling.", "The shortest contact between the crystal's layers is Cl–Cl.", "The layer was relaxed with about 14 Å of vacuum between its images, keeping its symmetry, and wasn't tested for distortions or unstable vibrations. Its cell is converged to about 0.3% by its stress, with any steps made between relaxations in fixed cells.", "The space group and the ground state are the bulk crystal's, as are the sizes of the errors in the later notes, though their warnings about the method hold for the layer too.", "The remaining notes are on the crystal's structure and ground state.", "In our tests on compounds of Rh, Ir, Pd, Pt or Au with oxygen or a halogen, the gap in r²SCAN+rVV10 was typically 30 to 50% narrower than HSE06's, which may itself be too wide."], "caution": "Some of these results are doubtful; see the notes after them.", "structure": {"free_layer": {"layer_group_in_its_standard_setting": "p312", "cell": {"a": 6.078, "b": 6.078, "gamma": 120.0}, "columns": ["element", "x", "y", "height_Å"], "atoms": [["Zn", 0.0, 0.0, 0.0], ["Pt", 0.6667, 0.3333, 0.0], ["Cl", 0.3486, 0.3224, -1.346], ["Cl", 0.6776, 0.0263, -1.346], ["Cl", 0.9737, 0.6514, -1.346], ["Cl", 0.3486, 0.0263, 1.346], ["Cl", 0.6776, 0.6514, 1.346], ["Cl", 0.9737, 0.3224, 1.346]], "relaxed_in": "r²SCAN+rVV10"}, "bulk_crystal": {"cell": {"a": 6.09, "b": 10.492, "c": 6.062, "beta": 108.92}, "sites": [["Zn", "2a", 0, 0, 0], ["Pt", "2a", 0, 0.3338, 0], ["Cl", "4c", 0.2228, 0.1744, 0.2363], ["Cl", "4c", 0.2392, 0.3385, 0.7685], ["Cl", "4c", 0.2385, 0.4885, 0.2349]], "relaxed_in": "r²SCAN+rVV10", "starting_structure": "a guess, made by putting other elements into another crystal's structure, and relaxing or resizing it with learned potentials"}}, "values": {"exfoliation_energy_meV_per_Å2": 13.1, "exfoliation_energy_meV_per_atom": 52, "layer_band_gap_eV": 2.56, "layer_gap_is_direct": null, "layer_least_direct_gap_eV": 2.57, "layer_least_direct_gap_at": "a point 0.7 of the way from Γ to K", "layer_band_gap_hse06_eV": 3.67, "layer_band_gap_with_spin_orbit_eV": 2.47, "layer_ionisation_energy_eV": 7.88, "layer_electron_affinity_eV": 5.32, "layer_magnetic_order": "none", "layer_thickness_between_outermost_nuclei_Å": 2.69, "layer_strain_when_freed_percent": {"least": -0.2, "greatest": 0.3}, "layer_spacing_in_the_crystal_Å": 5.73, "shortest_contact_between_layers_Å": 3.6}, "ground_state": {"method": "r²SCAN+rVV10", "program": "dft", "energy_above_hull_meV_per_atom": 0, "magnetic_order": "none"}, "notes_on_the_results": {"notes": ["The layer's gap comes out indirect, with its valence top at M and its conduction bottom at a point 0.6 of the way from Γ to K, but by under 0.1 eV, too little for the method to settle.", "In HSE06, by the DFT code, at the same positions and without spin–orbit coupling, the layer's gap is 3.67 eV, direct or nearly so. The crystal's gap in HSE06 is 3.17 eV.", "In the DFT code's r²SCAN+rVV10, the layer's gap is 2.47 eV with spin–orbit coupling and 2.56 eV without."]}, "run_times": {"this_property": ["r²SCAN+rVV10 single point, 10 runs (8 atoms): from 7 s to 15 s (both of those: 80 k-points) on 4 vCPUs (Intel Xeon), summing to 2.0 min.", "r²SCAN+rVV10 relaxation in a fixed cell, 4 runs (8 atoms, 16 k-points, cell with vacuum, 4 steps): 13 to 22 s each on 4 vCPUs (Intel Xeon), summing to 71 s.", "r²SCAN+rVV10 single point with band energies, 4 runs (8 atoms, 16 k-points, cell with vacuum): from 11 s to 21 s (both of those: bands at 18 k-points) on 4 vCPUs (Intel Xeon), summing to 68 s.", "r²SCAN+rVV10 single point with band energies, 2 runs (8 atoms, 16 k-points, bands at 56 k-points, cell with vacuum): 8 to 11 s each on 16 vCPUs.", "HSE06 single point with band energies, 2 runs (8 atoms): 17 s (4×4×4 k-mesh, bands at 3 k-points) and 76 s (32 k-points, bands at 4 k-points, cell with vacuum) on 16 vCPUs.", "r²SCAN+rVV10+SOC single point with band energies (8 atoms, 12 k-points, bands at 13 k-points, cell with vacuum): 7 s on 16 vCPUs (AMD EPYC).", "Together these used 49 vCPU-minutes."]}}